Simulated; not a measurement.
{"formula": "VRu2Zn", "space_group": "Fm-3m", "property": "relaxed structure and formation energy", "method": {"name": "r²SCAN", "program": "dft", "known_error": "On alloys and other crystals with few anions or none in our tests, it missed measured formation enthalpies by 0.05 eV per atom and volumes by 1.5% on average. Its competing phases and elements may have used any of our builds. Put on one zero, their energies agreed within 0.13 meV per atom in nine of ten, but about one magnetic run in fifty ended in another state."}, "notes": ["A learned potential took the relaxation's first steps, and DFT finished it. No distortion of lower symmetry was looked for, except any that an order of spins or orbitals brings, so the crystal may be unstable against one.", "The hull is built from a list of measured and predicted phases of these elements, in the same method. Most of those were relaxed by a learned potential and then loosely by DFT, which in a few left the potential's cell as it was.", "In our tests the cohesive energies of 22 transition metals missed by 0.4 eV per atom on average, and a compound carries its elements' errors in proportion.", "The states at the Fermi level are averaged over about 0.1 eV.", "The formation energy is relative to bcc V, hcp Ru and hcp Zn.", "Our list of phases has no other structure of this formula, so none was compared.", "The relaxed crystal is itself among the listed phases, one from the Materials Project.", "This is the lowest state found from seven collinear starts."], "values": {"formation_energy_eV_per_atom": -0.287, "energy_above_hull_meV_per_atom": 20, "cohesive_energy_eV_per_atom": 4.97, "band_gap_eV": 0.0, "states_at_fermi_level_per_eV_per_atom": 0.84, "unenhanced_sommerfeld_coefficient_mJ_per_K2_per_mol_of_atoms": 1.97, "density_g_per_cm3": 9.98, "volume_Å3_per_atom": 13.24, "magnetic_order": "none", "dimensions_of_bonding": 3, "is_polar": false, "nearest_neighbours_Å": {"Ru–Zn": 2.58, "V–Ru": 2.58}, "neighbours": {"V": "8 Ru at 2.58 Å and 6 Zn at 2.98 Å", "Ru": "4 Zn at 2.58 Å, 4 V at 2.58 Å and 6 Ru at 2.98 Å", "Zn": "8 Ru at 2.58 Å and 6 V at 2.98 Å"}, "lowest_mixture_of_other_formulas": [{"formula": "V2Ru3Zn", "space_group": "P4/mmm", "share_of_atoms": 0.75, "formation_energy_eV_per_atom": -0.37, "structure_is_from": "OQMD"}, {"formula": "RuZn3", "space_group": "I4/mmm", "share_of_atoms": 0.167, "formation_energy_eV_per_atom": -0.175, "structure_is_from": "the Materials Project"}, {"formula": "Ru", "share_of_atoms": 0.083}], "energy_above_that_mixture_meV_per_atom": 20}, "structure": {"cell": {"a": 5.962}, "sites": [["V", "4a", 0, 0, 0], ["Ru", "8c", 0.25, 0.25, 0.25], ["Zn", "4b", 0.5, 0.5, 0.5]], "relaxed_in": "r²SCAN", "before_relaxation": {"source": "a calculated one from the Alexandria database", "space_group": "Fm-3m", "cell": {"a": 6.016}, "sites": [["V", "4a", 0, 0, 0], ["Ru", "8c", 0.25, 0.25, 0.25], ["Zn", "4b", 0.5, 0.5, 0.5]]}}, "run_times": {"relaxation_and_ground_state": ["The learned potential PET-OMat, first guess at the structure, which DFT may not use (4 atoms): 10 s on 4 vCPUs (AMD EPYC).", "r²SCAN single point, 16 runs: from 3 s (4 atoms, 9×9×9 k-mesh, light settings) to 19 s (8 atoms, 432 k-points, spin-polarised, light settings) on 4 vCPUs, summing to 2.1 min.", "r²SCAN relaxation, 2 runs (4 atoms): 8 s (9×9×9 k-mesh, 5 steps) and 16 s (16×16×16 k-mesh, 4 steps) on 4 vCPUs (Intel Xeon).", "r²SCAN relaxation, 4 runs (4 atoms, 16×16×16 k-mesh, spin-polarised, 4 steps): 10 to 11 s each on 16 vCPUs (Intel Xeon), summing to 43 s.", "r²SCAN single point with band energies (4 atoms, 1,024 k-points, bands at 145 k-points): 9 s on 4 vCPUs (Intel Xeon).", "Together these used 23 vCPU-minutes."]}}